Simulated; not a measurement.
{"step": "Si–Si + H₂O → Si–OH + H–Si", "site": "a vacancy of O", "place": "0.7 Å into the amorphous SiO₂ from interface 1, the upper (001) face of Si₀.₅Ge₀.₅ under SiO₂", "stack": "HfO₂/SiO₂ on Si₀.₅Ge₀.₅(001)", "series": ["the step Si–Si + H₂O → Si–OH + H–Si, at the O vacancy of amorphous SiO₂ in a stack of HfO₂/SiO₂ on Si₀.₅Ge₀.₅(001), by its depth at interface 1, the upper (001) face of Si₀.₅Ge₀.₅ under SiO₂", "Si–Si + H₂O → Si–OH + H–Si, at the vacancy that O100 leaves in a stack of HfO₂/SiO₂ on Si(001), and in stacks of the same bonding, by the channel's share of Ge"], "model": "The clean cell has 289 atoms and is 10.9 × 10.9 Å in the plane. It repeats 16 Å of Si₀.₅Ge₀.₅, 6 Å of amorphous SiO₂, 10 Å of amorphous HfO₂ and 6 Å of amorphous SiO₂, with no vacuum. The cell is a periodic stack of 16 Å of Si₀.₅Ge₀.₅(001), at Si's r²SCAN lattice in the plane, and 10 Å of amorphous HfO₂, of about 9.5 g/cm³, with 6 Å of amorphous SiO₂ between them on each side. The alloy is ordered, and its outermost plane on each face is all Si. The channel's two faces have 24 Si–O and 4 Si–H bonds, and 2 Si–Si between their own atoms. The film has just enough oxygen to close every shell. The learned potentials NEP89 and PET-MAD melted the film and cooled it over about 160 ps, with restraints that kept the faces' chosen bonds, the layers and a small dipole, and kept it from crystallising. It was chosen from several such quenches for a clean gap and a weak field in the channel, in r²SCAN, as HfO₂/SiO₂ on Si(001), whose elements were then changed. r²SCAN made and undid 12 defects in it, to let it settle, and relaxed its atoms and its period. A real interface has many local structures, and this is only one model.", "method": "Plane-wave PAW DFT in our DFT code, with waves that fade out about a cutoff of 510 eV and end at 561, the one k-point (¼, ¼, ¼) and 0.01 eV of Gaussian smearing. A model of springs sketched routes for this step, with its possible partners and the sides from which they meet. A learned potential followed those, and proposed 3 routes. The meta-GGA r²SCAN took a single point at each one's top, and relaxed the ends of each, with all atoms free in a fixed lattice. It ran a climbing-image nudged elastic band of five inner images on 1 of them. The screened hybrid HSE06 then relaxed that route's ends and band again. The values in the double range-separated hybrid HISS are single points on HSE06's structures. The values in r²SCAN+rVV10 and the GGA RPBE are single points on r²SCAN's structures. The periodic images of each stage's fitted dipole are removed by this study's own model of layered dielectrics. Every functional's start, top and end were solved with a search for lower electronic states. This is one step at one site of one model, and another mechanism can be lower. The energies have no vibrations, tunnelling or temperature.", "known_errors": "Against 10 measured activation energies of H₂'s reaction with dangling bonds and of the H's loss, with zero-point terms, HSE06 was 0.35 eV off on average (16% of their size). That missed our marks, but beat predicting no change between like cases. The others' mean misses were: HISS 0.36 eV (17%), r²SCAN 0.39 eV (18%). At the Si and Ge of a channel, its barriers counted from H₂ in the gas were on average 0.33 eV too low (21%), and its energies to free an H atom 0.48 eV too high (18%). Some of the measured barriers count from H₂ dissolved in the oxide, which could move that first error by 0.1 eV (6%) either way. Those are all in Si, SiGe, SiC or SiO₂, and no other material's, passivant's or step's energy was checked. In 162 cases drawn at random, a wider search from another seed found a top over 0.1 eV lower in r²SCAN for 11, by up to 1.05 eV (65% of its barrier). In 124 cases, VASP's r²SCAN barrier on the same structures differed by 0.01 eV on average (0.9%). A site alone was relaxed once from the clean stack's structure, with no search for lower forms. ", "conventions": "The reaction energy is the end's less the start's. Each is this route's own local minimum, with the reactants or the products side by side, and their lowest form can lie well under it. Atoms keep their numbers in the clean stack, but for added ones and the site's own H, which follow those, and z runs across the layers. Each near atom is given in one periodic image, so a bond may cross the cell's edge. An IAO charge is an atom's charge in our DFT code's intrinsic atomic orbitals.", "bonds_in_HSE06": {"broken": ["Si89–Si275", "O290–H292"], "formed": ["Si89–O290", "Si275–H292"]}, "barrier_eV": {"HSE06": 0.82, "HISS": 0.96, "r²SCAN": 0.81, "r²SCAN+rVV10": 0.81, "RPBE": 0.71}, "reverse_barrier_eV": {"HSE06": 2.1, "HISS": 2.38, "r²SCAN": 2.13, "r²SCAN+rVV10": 2.1, "RPBE": 1.88}, "reaction_energy_eV": {"HSE06": -1.28, "HISS": -1.42, "r²SCAN": -1.32, "r²SCAN+rVV10": -1.29, "RPBE": -1.18}, "eV over the neutral site alone and H₂O in the gas": {"start": {"HSE06": 0.04, "HISS": -0.02, "r²SCAN": -0.17, "r²SCAN+rVV10": -0.38, "RPBE": 0.45}, "top": {"HSE06": 0.85, "HISS": 0.93, "r²SCAN": 0.64, "r²SCAN+rVV10": 0.43, "RPBE": 1.16}, "end": {"HSE06": -1.24, "HISS": -1.45, "r²SCAN": -1.49, "r²SCAN+rVV10": -1.67, "RPBE": -0.72}}, "agreement_of_the_functionals": {"spread_of_the_barrier": "0.25 eV, or 30% of HSE06's barrier", "all_give_the_reaction_energy_one_sign": true}, "paths": {"HSE06": {"distance_along_it_angstrom": [0.0, 0.93, 1.75, 2.51, 3.46, 4.49, 5.56], "uncorrected_energy_eV": [0.0, 0.06, 0.15, 0.29, 0.81, -0.96, -1.28], "lengths_angstrom": {"Si89–Si275": [2.43, 2.43, 2.45, 2.53, 3.03, 3.51, 3.63], "Si89–O290": [2.94, 2.52, 2.05, 1.88, 1.77, 1.65, 1.64], "Si275–H292": [3.29, 3.09, 2.82, 2.61, 2.06, 1.44, 1.44], "O290–H292": [0.96, 0.96, 0.97, 0.97, 1.05, 1.83, 2.16]}}, "r²SCAN": {"distance_along_it_angstrom": [0.0, 0.8, 1.72, 2.59, 3.43, 4.58, 5.57], "uncorrected_energy_eV": [0.0, 0.05, 0.17, 0.34, 0.81, -1.08, -1.32], "lengths_angstrom": {"Si89–Si275": [2.43, 2.43, 2.45, 2.56, 2.99, 3.51, 3.63], "Si89–O290": [2.98, 2.68, 2.11, 1.88, 1.78, 1.65, 1.65], "Si275–H292": [3.3, 3.19, 2.86, 2.57, 2.05, 1.44, 1.44], "O290–H292": [0.97, 0.97, 0.97, 0.97, 1.06, 1.88, 2.17]}}}, "hydrogen's_vibrations_in_r²SCAN": {"moving_atoms_with_all_others_held": ["H292"], "harmonic_modes_per_cm": {"start": [412, 1178, 3623], "top": ["251i", 809, 2159], "end": [823, 835, 2451]}, "zero_point_energy_to_add_eV": {"barrier": {"H": -0.139, "D": -0.098}, "reverse_barrier": {"H": -0.071, "D": -0.05}, "reaction_energy": {"H": -0.069, "D": -0.048}}}, "rates": {"about": "Estimates as (kT/h) exp(−barrier/kT), with any zero-point term above, and with no entropy or tunnelling. They are for atoms that already lie as at that end, so the supply of a reactant isn't in them. A barrier under 0.15 eV has none, nor has a path with no top between its ends, or an end that is held or that lies over a dip. The isotope ratio is from the harmonic partition functions of the modes above. An error of 0.1 eV is a factor of 18 at 125 °C, and of 6 at 400 °C.", "forward at 125 °C": {"log10_per_second": {"HSE06": 4.3, "HISS": 2.5, "r²SCAN": 4.4, "r²SCAN+rVV10": 4.4, "RPBE": 5.7}, "spread_in_decades": 3.2, "rate_over_that_with_D_for_every_moving_H": 3.7}, "forward at 400 °C": {"log10_per_second": {"HSE06": 8.0, "HISS": 7.0, "r²SCAN": 8.1, "r²SCAN+rVV10": 8.1, "RPBE": 8.9}, "spread_in_decades": 1.9, "rate_over_that_with_D_for_every_moving_H": 2.4}, "reverse at 125 °C": {"log10_per_second": {"HSE06": -12.8, "HISS": -16.3, "r²SCAN": -13.1, "r²SCAN+rVV10": -12.8, "RPBE": -10.0}, "spread_in_decades": 6.3, "rate_over_that_with_D_for_every_moving_H": 2.0}, "reverse at 400 °C": {"log10_per_second": {"HSE06": -2.0, "HISS": -4.1, "r²SCAN": -2.3, "r²SCAN+rVV10": -2.0, "RPBE": -0.4}, "spread_in_decades": 3.7, "rate_over_that_with_D_for_every_moving_H": 1.6}}, "electrons_in_HSE06": {"gap of Si₀.₅Ge₀.₅, eV": 0.74, "start": {"iao_charges": {"O290": -0.79, "H291": 0.39, "H292": 0.38, "Si275": 1.46, "Si89": 0.54}}, "top": {"iao_charges": {"O290": -0.69, "H291": 0.4, "H292": 0.3, "Si275": 1.12, "Si89": 0.93}}, "end": {"iao_charges": {"O290": -0.84, "H291": 0.4, "H292": -0.22, "Si275": 1.61, "Si89": 1.07}}}, "ends_in_HSE06": {"start": [{"atom": "O290", "bonds_angstrom": {"H291": 0.962, "H292": 0.962}, "bond_angles_degrees": [105.8]}, {"atom": "H291", "bonds_angstrom": {"O290": 0.962}}, {"atom": "H292", "bonds_angstrom": {"O290": 0.962}}, {"atom": "Si275", "bonds_angstrom": {"O205": 1.627, "O214": 1.636, "O103": 1.656, "Si89": 2.428}, "bond_angles_degrees": [100.0, 105.7, 106.6, 107.5, 113.7, 122.1]}, {"atom": "Si89", "bonds_angstrom": {"O98": 1.652, "Ge83": 2.372, "Si275": 2.428, "Ge86": 2.457}, "bond_angles_degrees": [97.7, 98.4, 98.5, 98.6, 108.4, 151.4]}], "end": [{"atom": "O290", "bonds_angstrom": {"H291": 0.966, "Si89": 1.644}, "bond_angles_degrees": [113.1]}, {"atom": "H291", "bonds_angstrom": {"O290": 0.966}}, {"atom": "H292", "bonds_angstrom": {"Si275": 1.443}}, {"atom": "Si275", "bonds_angstrom": {"H292": 1.443, "O205": 1.62, "O214": 1.628, "O103": 1.639}, "bond_angles_degrees": [104.7, 104.8, 111.0, 111.4, 112.0, 112.6]}, {"atom": "Si89", "bonds_angstrom": {"O290": 1.644, "O98": 1.645, "Ge86": 2.314, "Ge83": 2.374}, "bond_angles_degrees": [103.0, 103.8, 107.0, 110.9, 112.7, 118.9]}]}, "near_atoms_in_HSE06_angstrom": {"start": {"H292": [-1.07, 0.45, 1.37], "O290": [-1.03, 0.26, 0.42], "H291": [-1.65, 0.87, 0.01], "Si275": [1.59, -1.04, 0.13], "Si89": [0.93, 0.32, -1.77], "O205": [0.59, -2.13, 0.8], "O98": [1.91, 1.63, -1.5], "O214": [2.2, -0.17, 1.37], "O107": [-1.73, -2.52, -0.34], "O156": [0.82, 1.65, 2.71], "Si175": [-0.79, -2.95, 0.92], "O105": [-2.46, 2.55, -0.63], "O103": [2.86, -1.87, -0.54], "Si254": [2.33, 1.14, 2.31], "O262": [-1.5, 0.67, 3.25], "Ge86": [-0.79, 1.44, -3.13], "Ge83": [1.9, -1.01, -3.47], "O120": [2.96, 2.33, 1.44], "O242": [-1.53, -2.7, 2.37], "Si96": [-2.37, -2.79, -1.82], "O289": [-3.15, 1.98, 1.84], "Si189": [-0.22, 1.43, 3.89], "Si251": [-2.76, 3.17, 0.84], "O237": [-1.4, 3.94, 1.27], "Si94": [-1.89, 3.22, -2.01], "Si138": [-3.1, 0.98, 3.09], "Si92": [3.59, -1.84, -2.03], "Si90": [2.92, 2.76, -2.1], "O201": [-3.97, -0.37, 2.79], "Ge87": [-3.58, -1.12, -3.1], "Si74": [3.2, 0.36, -4.86], "Ge73": [0.43, 2.84, -4.75]}, "top, those over 0.1 Å from the start": {"H292": [0.0, 0.0, 0.0], "O290": [-0.61, 0.42, -0.74], "H291": [-1.28, 1.16, -0.59], "Si275": [1.68, -1.15, 0.34], "Si89": [0.66, 0.55, -1.96], "O205": [0.72, -2.35, 1.01], "O98": [1.7, 1.74, -1.52], "O214": [2.44, -0.43, 1.63], "O107": [-1.6, -2.53, -0.28], "O156": [0.93, 1.5, 2.7], "Si175": [-0.71, -3.08, 0.98], "O105": [-2.31, 2.45, -0.69], "O103": [2.92, -1.96, -0.44], "Si254": [2.45, 1.01, 2.36], "O262": [-1.43, 0.59, 3.23], "Ge86": [-0.84, 1.67, -3.43], "Ge83": [1.8, -1.0, -3.35], "O120": [3.0, 2.14, 1.36], "O242": [-1.51, -2.82, 2.4], "O289": [-3.1, 1.84, 1.76], "Si189": [-0.15, 1.33, 3.86], "Si251": [-2.68, 3.05, 0.79], "O237": [-1.31, 3.78, 1.27], "Si94": [-1.91, 3.28, -2.09], "Si138": [-3.03, 0.88, 3.06], "O201": [-3.89, -0.47, 2.78], "Ge87": [-3.57, -1.04, -3.04], "Si74": [3.08, 0.38, -4.81], "Ge73": [0.43, 3.04, -4.91]}, "end, those over 0.1 Å from the start": {"H292": [1.49, -0.27, -0.34], "O290": [-0.55, 0.19, -0.9], "H291": [-1.3, 0.79, -0.77], "Si275": [1.95, -1.33, 0.53], "Si89": [0.46, 0.67, -2.11], "O205": [0.75, -2.32, 0.97], "O98": [1.59, 1.76, -1.61], "O214": [2.58, -0.56, 1.82], "O107": [-1.59, -2.59, -0.28], "O156": [0.98, 1.41, 2.73], "Si175": [-0.68, -3.09, 0.97], "O105": [-2.35, 2.47, -0.73], "O103": [3.09, -2.12, -0.34], "Si254": [2.52, 0.96, 2.42], "O262": [-1.41, 0.58, 3.24], "Ge86": [-0.96, 1.78, -3.56], "Ge83": [1.73, -0.97, -3.26], "O120": [3.0, 2.04, 1.33], "O242": [-1.46, -2.83, 2.4], "O289": [-3.07, 1.82, 1.75], "Si189": [-0.13, 1.3, 3.87], "Si251": [-2.66, 3.02, 0.77], "O237": [-1.3, 3.78, 1.24], "Si94": [-1.96, 3.32, -2.1], "Si138": [-3.0, 0.88, 3.05], "Si92": [3.56, -1.82, -1.92], "Si90": [2.77, 2.76, -2.15], "O201": [-3.87, -0.48, 2.78], "Ge87": [-3.59, -1.03, -3.03], "Si74": [3.04, 0.34, -4.79], "Ge73": [0.42, 3.1, -4.97]}}, "run_times": ["r²SCAN relaxation in our DFT code (289 atoms): 192 s on 16 vCPUs (AMD EPYC).", "r²SCAN single point with a search for lower states in our DFT code, 5 runs (288 to 291 atoms): 251 to 1,561 s each on 32 vCPUs (AMD EPYC, Intel Xeon).", "sketches of the reaction's routes from a model of springs: 4 s on 2 vCPUs (AMD EPYC).", "searches for saddles and their ends with a learned potential, and not DFT (291 atoms): 148 s on one shared H100.", "r²SCAN single point in our DFT code, 3 runs (291 atoms): 108 to 148 s each on 16 vCPUs (AMD EPYC, Intel Xeon).", "r²SCAN relaxation of a reaction's end in our DFT code, 7 runs (288 to 291 atoms): 202 to 1,888 s each on 16 vCPUs (AMD EPYC, Intel Xeon).", "r²SCAN elastic band in our DFT code (291 atoms): 4,175 s on 32 vCPUs (Intel Xeon).", "HSE06 relaxation in our DFT code (289 atoms): 46 s on one H200.", "HSE06 single point with a search for lower states in our DFT code (289 atoms): 80 s on one H200.", "HSE06 relaxation of a reaction's end in our DFT code (291 atoms): 826 s on 32 vCPUs (Intel Xeon).", "HSE06 relaxation of a reaction's end in our DFT code, 2 runs (288 to 291 atoms): 24 to 25 s each on one H100.", "HSE06 elastic band in our DFT code (291 atoms): 196 s on one H100.", "HSE06 single point with a search for lower states in our DFT code, 4 runs (288 to 291 atoms): 82 to 83 s each on one H100.", "HISS single point with a search for lower states in our DFT code, 4 runs (288 to 291 atoms): 100 to 102 s each on one H100.", "HISS single point with a search for lower states in our DFT code (289 atoms): 98 s on one H200.", "RPBE single point with a search for lower states in our DFT code, 5 runs (288 to 291 atoms): 137 to 182 s each on 32 vCPUs (AMD EPYC, Intel Xeon).", "r²SCAN+rVV10 single point with a search for lower states in our DFT code, 5 runs (288 to 291 atoms): 140 to 455 s each on 32 vCPUs (AMD EPYC, Intel Xeon).", "r²SCAN displacements of hydrogen in our DFT code, 3 runs (291 atoms): 472 to 1,140 s each on 16 vCPUs (AMD EPYC, Intel Xeon)."]}